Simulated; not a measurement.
{"formula": "Ba3ZnON2", "space_group": "P4/mmm", "property": "effective masses", "method": {"name": "r²SCAN without spin–orbit coupling or phonons, as the bare bands' conductivity masses, averaged over each edge's carriers at 300 K", "program": "The DFT code and BoltzTraP2 26.3.1"}, "notes": ["A carrier's mass is the harmonic mean over directions.", "The distance to the next band is the least at one k-point, among the states within 0.1 eV of the edge."], "caution": "Some of these results are doubtful; see the notes after them.", "values": {"electron_mass_mₑ": 0.6, "electron_masses_by_direction_mₑ": {"in the ab plane": 1.0, "along c": 0.32}, "electron_density_of_states_mass_mₑ": 1.1, "effective_density_of_conduction_states_at_300_K_per_cm3": 3e+19, "conduction_bottom_at": "A", "distance_to_the_next_conduction_band_eV": 0.0, "hole_mass_mₑ": 0.91, "hole_masses_by_direction_mₑ": {"in the ab plane": 0.77, "along c": 1.4}, "hole_density_of_states_mass_mₑ": 2.4, "effective_density_of_valence_states_at_300_K_per_cm3": 9.5e+19, "valence_top_at": "A", "distance_to_the_next_valence_band_eV": 0.0}, "structure": {"cell": {"a": 4.107, "c": 9.167}, "sites": [["Ba", "1a", 0, 0, 0], ["Ba", "2h", 0.5, 0.5, 0.2818], ["Zn", "1b", 0, 0, 0.5], ["O", "1c", 0.5, 0.5, 0], ["N", "2g", 0, 0, 0.3011]], "relaxed_in": "r²SCAN", "starting_structure": "a calculated one from the Materials Project"}, "ground_state": {"method": "r²SCAN", "program": "dft", "energy_above_hull_meV_per_atom": 9, "magnetic_order": "none"}, "notes_on_the_results": {"notes": ["Two bands meet at the conduction bottom.", "Two bands meet at the valence top.", "The gap of these bands, 0.67 eV, is well under HSE06's with spin–orbit coupling, 1.21, so their edges may be other states than the real ones, or have other shapes.", "The remaining notes are on the crystal's structure and ground state.", "At its size, the gap in r²SCAN is typically 20 to 40% too narrow, by our tests, and can be under half the real one."], "on_the_method": {"known_error": "These bands' gap is far from HSE06's, which our tests don't cover, and a light band's mass can then be off by a factor of two or more."}}, "run_times": {"this_property": ["r²SCAN single point with band energies, 2 runs (7 atoms, 144 k-points): 7 s (bands at 50 k-points) and 14 s (bands at 190 k-points) on 4 vCPUs (AMD EPYC).", "r²SCAN single point with band energies, 4 runs (7 atoms, 144 k-points): from 5 s (bands at 243 k-points) to 9 s (bands at 320 k-points) on 16 vCPUs, summing to 26 s.", "BoltzTraP2, band interpolation and Boltzmann transport (7 atoms, 4 bands, 691 irreducible k-points): 21 s on 4 vCPUs (Intel Xeon).", "Together these used 9.7 vCPU-minutes."]}}